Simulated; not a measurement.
{"series": "Permittivity and gap: rutile TiO₂ with 1 M for Ti and 1 interstitial Li in 16 formula units, in the lowest arrangement found, stress-free", "what_changes": "M", "about": "These values are gathered from the members' own records, and the series may have further members that aren't given here. A pair of members is compared in the methods that have both. The methods disagree on it if two put it in opposite orders, each by more than any stated margin, and it's otherwise too close to tell if one is within that margin. Signs are counted likewise. A percentage is null where the mean size is within the margin. Agreement between methods doesn't show that they're right.", "quantities": [{"quantity": "1000 over the mean static permittivity", "methods_and_checks": ["DFT in VASP at 0 K, in small ordered cells, from structures that the learned potential PET-MAD proposed. Each functional has its own relaxations. A ferroelectric cell's permittivity is that of one frozen domain. So a dopant or strain that makes it more polar can lower it here, and yet raise it at room temperature, by bringing the Curie point nearer. No such permittivity has a check against measurements. Of the checks against measurements that bear on such cells, r²SCAN+rVV10 passed 1 and missed 3, as the members' records say. It missed the check of changes with doping and alloying. A doped cell is one arrangement in one shape of cell, either of which can decide the sign of a change. Undoped rutile TiO₂ is much too soft here. Its permittivity in r²SCAN+rVV10 is about 270 along a and 440 along c, against a measured 90 and 167 at room temperature, and 115 and 251 at 4 K (Samara and Peercy). So it probably turns polar too readily with strain or dopants. In PBEsol even the stress-free crystal distorts, by its vibration at (½, ½, ¼), which the real one doesn't."], "members": [{"member": "Al", "note": "By formal charges, its ions' shifts give a polarisation in µC/cm² of 1.4 in r²SCAN+rVV10, 0.8 in PBEsol and 2 in the LDA. Its own record lists a doubt.", "r²SCAN+rVV10": 9.8, "PBEsol": 8.2, "LDA": 10.0}, {"member": "Ga", "note": "By formal charges, its ions' shifts give a polarisation in µC/cm² of 0.9 in r²SCAN+rVV10, 1 in PBEsol and 1.5 in the LDA. Its own record lists a doubt.", "r²SCAN+rVV10": 9.4, "PBEsol": 8.1, "LDA": 9.6}, {"member": "In", "note": "By formal charges, its ions' shifts give a polarisation in µC/cm² of 5.1 in r²SCAN+rVV10, 6.9 in PBEsol and 4.3 in the LDA. Its own record lists a doubt.", "r²SCAN+rVV10": 6.6, "PBEsol": 5.7, "LDA": 7.2}, {"member": "La", "note": "By formal charges, its ions' shifts give a polarisation in µC/cm² of 7.5 in r²SCAN+rVV10, 8.8 in PBEsol and 6.6 in the LDA. Its own record lists a doubt.", "r²SCAN+rVV10": 7.6, "LDA": 7.8}, {"member": "Sc", "note": "By formal charges, its ions' shifts give a polarisation in µC/cm² of 3 in r²SCAN+rVV10, 4.3 in PBEsol and 2.1 in the LDA. Its own record lists a doubt.", "r²SCAN+rVV10": 6.2, "PBEsol": 4.7, "LDA": 6.8}, {"member": "Y", "note": "By formal charges, its ions' shifts give a polarisation in µC/cm² of 4.1 in r²SCAN+rVV10, 5.2 in PBEsol and 3.5 in the LDA. Its own record lists a doubt.", "r²SCAN+rVV10": 6.8, "PBEsol": 6.0, "LDA": 6.2}]}, {"quantity": "the permittivity between fields of ±1 MV/cm along the most polarisable axis", "methods_and_checks": ["DFT in VASP at 0 K, in small ordered cells, from structures that the learned potential PET-MAD proposed. Each functional has its own relaxations. Of the checks against measurements that bear on such cells, r²SCAN+rVV10 passed none and missed 1, as the members' records say. A doped cell is one arrangement in one shape of cell, either of which can decide the sign of a change."], "members": [{"member": "Al", "note": "Its own record lists a doubt.", "r²SCAN+rVV10": 136.0, "PBEsol": 168.0, "LDA": 133.0}, {"member": "Ga", "note": "Its own record lists a doubt.", "r²SCAN+rVV10": 137.0, "PBEsol": 165.0, "LDA": 135.0}, {"member": "In", "note": "Its own record lists a doubt.", "r²SCAN+rVV10": 171.0, "PBEsol": 211.0, "LDA": 170.0}, {"member": "La", "note": "Its own record lists a doubt.", "r²SCAN+rVV10": 188.0, "PBEsol": 213.0, "LDA": 193.0}, {"member": "Sc", "note": "Its own record lists a doubt.", "r²SCAN+rVV10": 190.0, "PBEsol": 243.0, "LDA": 181.0}, {"member": "Y", "note": "Its own record lists a doubt.", "r²SCAN+rVV10": 197.0, "PBEsol": 248.0, "LDA": 187.0}], "agreement": {"margin": 5.6, "all methods": {"on_each_member's_sign": {"agree": 6, "disagree": 0}, "on_each_pair's_order": {"agree": 10, "disagree": 2, "too_close_to_tell": 3}}, "PBEsol against r²SCAN+rVV10": {"on_each_member's_sign": {"agree": 6, "disagree": 0}, "on_each_pair's_order": {"agree": 11, "disagree": 0, "too_close_to_tell": 4}, "mean_difference": 38.2, "mean_absolute_difference_as_percent_of_the_mean_size": 22.5, "mean_absolute_difference_in_changes_between_members_as_percent_of_their_mean_size": 45.1}, "LDA against r²SCAN+rVV10": {"on_each_member's_sign": {"agree": 6, "disagree": 0}, "on_each_pair's_order": {"agree": 12, "disagree": 1, "too_close_to_tell": 2}, "mean_difference": -3.33, "mean_absolute_difference_as_percent_of_the_mean_size": 2.9, "mean_absolute_difference_in_changes_between_members_as_percent_of_their_mean_size": 20.8}}}, {"quantity": "the gap, in eV", "methods_and_checks": ["DFT in VASP at 0 K, in small ordered cells, from structures that the learned potential PET-MAD proposed. Each functional has its own relaxations, but for the hybrids and any G₀W₀, which are on the r²SCAN+rVV10 structures. Of the checks against measurements that bear on such cells, HSE06 passed 1 and missed none, as the members' records say. A doped cell is one arrangement in one shape of cell, either of which can decide the sign of a change."], "members": [{"member": "Al", "note": "Its own record lists a doubt.", "r²SCAN+rVV10": 2.31, "PBEsol": 1.96, "LDA": 1.92, "HSE06": 3.5, "dielectric-dependent hybrid": 3.23}, {"member": "Ga", "note": "Its own record lists a doubt.", "r²SCAN+rVV10": 2.33, "PBEsol": 1.99, "LDA": 1.94, "HSE06": 3.52, "dielectric-dependent hybrid": 3.24}, {"member": "In", "note": "Its own record lists a doubt.", "r²SCAN+rVV10": 2.35, "PBEsol": 2.02, "LDA": 1.96, "HSE06": 3.54, "dielectric-dependent hybrid": 3.25}, {"member": "La", "note": "Its own record lists a doubt.", "r²SCAN+rVV10": 2.43, "PBEsol": 2.1, "LDA": 2.01, "HSE06": 3.58, "dielectric-dependent hybrid": 3.32}, {"member": "Sc", "note": "Its own record lists a doubt.", "r²SCAN+rVV10": 2.32, "PBEsol": 1.98, "LDA": 1.93, "HSE06": 3.49, "dielectric-dependent hybrid": 3.18}, {"member": "Y", "note": "Its own record lists a doubt.", "r²SCAN+rVV10": 2.37, "PBEsol": 2.05, "LDA": 1.95, "HSE06": 3.56, "dielectric-dependent hybrid": 3.28}], "agreement": {"margin": 0.02, "all methods": {"on_each_member's_sign": {"agree": 6, "disagree": 0}, "on_each_pair's_order": {"agree": 6, "disagree": 0, "too_close_to_tell": 9}}, "PBEsol against r²SCAN+rVV10": {"on_each_member's_sign": {"agree": 6, "disagree": 0}, "on_each_pair's_order": {"agree": 10, "disagree": 0, "too_close_to_tell": 5}, "mean_difference": -0.335, "mean_absolute_difference_as_percent_of_the_mean_size": 14.2, "mean_absolute_difference_in_changes_between_members_as_percent_of_their_mean_size": 24.7}, "LDA against r²SCAN+rVV10": {"on_each_member's_sign": {"agree": 6, "disagree": 0}, "on_each_pair's_order": {"agree": 8, "disagree": 0, "too_close_to_tell": 7}, "mean_difference": -0.4, "mean_absolute_difference_as_percent_of_the_mean_size": 17.0, "mean_absolute_difference_in_changes_between_members_as_percent_of_their_mean_size": 31.2}, "HSE06 against r²SCAN+rVV10": {"on_each_member's_sign": {"agree": 6, "disagree": 0}, "on_each_pair's_order": {"agree": 9, "disagree": 0, "too_close_to_tell": 6}, "mean_difference": 1.18, "mean_absolute_difference_as_percent_of_the_mean_size": 50.2, "mean_absolute_difference_in_changes_between_members_as_percent_of_their_mean_size": 33.8}, "dielectric-dependent hybrid against r²SCAN+rVV10": {"on_each_member's_sign": {"agree": 6, "disagree": 0}, "on_each_pair's_order": {"agree": 9, "disagree": 0, "too_close_to_tell": 6}, "mean_difference": 0.898, "mean_absolute_difference_as_percent_of_the_mean_size": 38.2, "mean_absolute_difference_in_changes_between_members_as_percent_of_their_mean_size": 48.1}}}]}